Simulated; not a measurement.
{"formula": "BaCaSiO4", "space_group": "P2_1/m", "property": "effective masses", "method": {"name": "r²SCAN without spin–orbit coupling or phonons, as the bare bands' conductivity masses, averaged over each edge's carriers at 300 K", "program": "The DFT code and BoltzTraP2 26.3.1", "known_error": "We have no test on bands as narrow as its holes', whose masses depend strongly on the functional, and whose real carriers often hop as small polarons, while in our tests the electrons' masses of 12 semiconductors were 8% off HSE06's."}, "notes": ["A carrier's mass is the harmonic mean over directions.", "The distance to the next band is the least at one k-point, among the states within 0.1 eV of the edge.", "The remaining notes are on the crystal's structure and ground state.", "The gap in r²SCAN is typically 20 to 30% too narrow, by our tests."], "values": {"electron_mass_mₑ": 0.61, "electron_masses_by_direction_mₑ": {"along b": 0.49, "at 2° from c": 0.66, "at 2° from the normal to the bc plane": 0.74}, "electron_density_of_states_mass_mₑ": 0.6, "effective_density_of_conduction_states_at_300_K_per_cm3": 1.2e+19, "conduction_bottom_at": "Γ", "distance_to_the_next_conduction_band_eV": 0.73, "hole_mass_mₑ": 4.5, "hole_masses_by_direction_mₑ": {"along b": 2.5, "along [101]": 4.2, "at 15° from [10−1]": 29}, "hole_density_of_states_mass_mₑ": 5.3, "effective_density_of_valence_states_at_300_K_per_cm3": 3e+20, "valence_top_at": "Γ", "distance_to_the_next_valence_band_eV": 0.19}, "structure": {"cell": {"a": 5.509, "b": 5.715, "c": 7.1, "beta": 108.7}, "sites": [["Ba", "2e", 0.1985, 0.25, 0.4242], ["Ca", "2e", 0.2996, 0.25, 0.9666], ["Si", "2e", 0.7393, 0.25, 0.8214], ["O", "2e", 0.9181, 0.25, 0.0525], ["O", "2e", 0.9212, 0.25, 0.6783], ["O", "4f", 0.4549, 0.5241, 0.2231]], "relaxed_in": "r²SCAN", "starting_structure": "a calculated one from the Alexandria database"}, "ground_state": {"method": "r²SCAN", "program": "dft", "energy_above_hull_meV_per_atom": 50, "magnetic_order": "none"}, "run_times": {"this_property": ["r²SCAN single point with band energies, 5 runs (14 atoms, 48 k-points): from 7 s (bands at 78 k-points) to 11 s (bands at 320 k-points) on 16 vCPUs (AMD EPYC), summing to 47 s.", "BoltzTraP2, band interpolation and Boltzmann transport (14 atoms, 5 bands, 475 irreducible k-points): 7 s on 4 vCPUs (AMD EPYC).", "Together these used 13 vCPU-minutes."]}}